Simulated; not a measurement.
{"series": "Responses to fields and strains: GaN with n Ca on cation sites and n Si on cation sites, in a cell of 48 formula units, as a film at -2% strain", "what_changes": "the number n", "about": "These values are gathered from the members' own records, and the series may have further members that aren't given here. A pair of members is compared in the methods that have both. The methods disagree on it if two put it in opposite orders, each by more than any stated margin, and it's otherwise too close to tell if one is within that margin. Signs are counted likewise. A percentage is null where the mean size is within the margin. Agreement between methods doesn't show that they're right.", "quantities": [{"quantity": "the wurtzite phase's static permittivity along c", "methods_and_checks": ["DFT, for one domain at 0 K, from structures that the learned potential PET-MAD proposed. Each functional has its own relaxations. Against measurements, the static permittivity of stress-free cells in r²SCAN+rVV10 had errors of +0 to +1% (2 values) in GaN."], "members": [{"member": "n = 0 (Ga48N48)", "r²SCAN+rVV10": 10.3, "r²SCAN": 10.4, "PBEsol": 10.91, "LDA": 10.45}, {"member": "n = 4 (Ga40Ca4Si4N48)", "r²SCAN+rVV10": 10.88, "r²SCAN": 10.98, "PBEsol": 11.55, "LDA": 11.1}, {"member": "n = 8 (Ga32Ca8Si8N48)", "r²SCAN+rVV10": 11.84, "r²SCAN": 12.26, "PBEsol": 12.5, "LDA": 11.9}], "agreement": {"margin": 0.05, "all methods": {"on_each_member's_sign": {"agree": 3, "disagree": 0}, "on_each_pair's_order": {"agree": 3, "disagree": 0}}, "r²SCAN against r²SCAN+rVV10": {"on_each_member's_sign": {"agree": 3, "disagree": 0}, "on_each_pair's_order": {"agree": 3, "disagree": 0}, "mean_difference": 0.207, "mean_absolute_difference_as_percent_of_the_mean_size": 1.9, "mean_absolute_difference_in_changes_between_members_as_percent_of_their_mean_size": 20.8}, "PBEsol against r²SCAN+rVV10": {"on_each_member's_sign": {"agree": 3, "disagree": 0}, "on_each_pair's_order": {"agree": 3, "disagree": 0}, "mean_difference": 0.647, "mean_absolute_difference_as_percent_of_the_mean_size": 5.9, "mean_absolute_difference_in_changes_between_members_as_percent_of_their_mean_size": 3.9}, "LDA against r²SCAN+rVV10": {"on_each_member's_sign": {"agree": 3, "disagree": 0}, "on_each_pair's_order": {"agree": 3, "disagree": 0}, "mean_difference": 0.143, "mean_absolute_difference_as_percent_of_the_mean_size": 1.3, "mean_absolute_difference_in_changes_between_members_as_percent_of_their_mean_size": 10.4}}}, {"quantity": "the wurtzite phase's e33, in C/m²", "methods_and_checks": ["DFT, for one domain at 0 K, from structures that the learned potential PET-MAD proposed. Each functional has its own relaxations. This quantity wasn't checked against measurements in GaN."], "members": [{"member": "n = 0 (Ga48N48)", "r²SCAN+rVV10": 0.59, "r²SCAN": 0.52, "PBEsol": 0.55, "LDA": 0.62}, {"member": "n = 4 (Ga40Ca4Si4N48)", "r²SCAN+rVV10": 0.48, "r²SCAN": 0.41, "PBEsol": 0.45, "LDA": 0.53}, {"member": "n = 8 (Ga32Ca8Si8N48)", "r²SCAN+rVV10": 0.38, "r²SCAN": 0.19, "PBEsol": 0.39, "LDA": 0.53}], "agreement": {"margin": 0.015, "all methods": {"on_each_member's_sign": {"agree": 3, "disagree": 0}, "on_each_pair's_order": {"agree": 2, "disagree": 0, "too_close_to_tell": 1}}, "r²SCAN against r²SCAN+rVV10": {"on_each_member's_sign": {"agree": 3, "disagree": 0}, "on_each_pair's_order": {"agree": 3, "disagree": 0}, "mean_difference": -0.11, "mean_absolute_difference_as_percent_of_the_mean_size": 22.8, "mean_absolute_difference_in_changes_between_members_as_percent_of_their_mean_size": 57.1}, "PBEsol against r²SCAN+rVV10": {"on_each_member's_sign": {"agree": 3, "disagree": 0}, "on_each_pair's_order": {"agree": 3, "disagree": 0}, "mean_difference": -0.02, "mean_absolute_difference_as_percent_of_the_mean_size": 5.5, "mean_absolute_difference_in_changes_between_members_as_percent_of_their_mean_size": 23.8}, "LDA against r²SCAN+rVV10": {"on_each_member's_sign": {"agree": 3, "disagree": 0}, "on_each_pair's_order": {"agree": 2, "disagree": 0, "too_close_to_tell": 1}, "mean_difference": 0.0767, "mean_absolute_difference_as_percent_of_the_mean_size": 15.9, "mean_absolute_difference_in_changes_between_members_as_percent_of_their_mean_size": 57.1}}}, {"quantity": "the wurtzite phase's d33 with its plane clamped, in pm/V", "methods_and_checks": ["DFT, for one domain at 0 K, from structures that the learned potential PET-MAD proposed. Each functional has its own relaxations. This quantity wasn't checked against measurements in GaN."], "members": [{"member": "n = 0 (Ga48N48)", "r²SCAN+rVV10": 1.31, "r²SCAN": 1.17, "PBEsol": 1.29, "LDA": 1.35}, {"member": "n = 4 (Ga40Ca4Si4N48)", "r²SCAN+rVV10": 1.25, "r²SCAN": 1.09, "PBEsol": 1.26, "LDA": 1.36}, {"member": "n = 8 (Ga32Ca8Si8N48)", "r²SCAN+rVV10": 1.19, "r²SCAN": 0.62, "PBEsol": 1.3, "LDA": 1.64}], "agreement": {"margin": 0.05, "all methods": {"on_each_member's_sign": {"agree": 3, "disagree": 0}, "on_each_pair's_order": {"agree": 0, "disagree": 2, "too_close_to_tell": 1}}, "r²SCAN against r²SCAN+rVV10": {"on_each_member's_sign": {"agree": 3, "disagree": 0}, "on_each_pair's_order": {"agree": 3, "disagree": 0}, "mean_difference": -0.29, "mean_absolute_difference_as_percent_of_the_mean_size": 23.2, "mean_absolute_difference_in_changes_between_members_as_percent_of_their_mean_size": 358.3}, "PBEsol against r²SCAN+rVV10": {"on_each_member's_sign": {"agree": 3, "disagree": 0}, "on_each_pair's_order": {"agree": 0, "disagree": 0, "too_close_to_tell": 3}, "mean_difference": 0.0333, "mean_absolute_difference_as_percent_of_the_mean_size": 3.7, "mean_absolute_difference_in_changes_between_members_as_percent_of_their_mean_size": 108.3}, "LDA against r²SCAN+rVV10": {"on_each_member's_sign": {"agree": 3, "disagree": 0}, "on_each_pair's_order": {"agree": 0, "disagree": 2, "too_close_to_tell": 1}, "mean_difference": 0.2, "mean_absolute_difference_as_percent_of_the_mean_size": 16.0, "mean_absolute_difference_in_changes_between_members_as_percent_of_their_mean_size": 341.7}}}, {"quantity": "the wurtzite phase's thickness coupling kt², in %", "methods_and_checks": ["DFT, for one domain at 0 K, from structures that the learned potential PET-MAD proposed. Each functional has its own relaxations. This quantity wasn't checked against measurements in GaN."], "members": [{"member": "n = 0 (Ga48N48)", "r²SCAN+rVV10": 0.8, "r²SCAN": 0.7, "PBEsol": 0.7, "LDA": 0.9}, {"member": "n = 4 (Ga40Ca4Si4N48)", "r²SCAN+rVV10": 0.6, "r²SCAN": 0.5, "PBEsol": 0.6, "LDA": 0.7}, {"member": "n = 8 (Ga32Ca8Si8N48)", "r²SCAN+rVV10": 0.4, "r²SCAN": 0.1, "PBEsol": 0.5, "LDA": 0.8}], "agreement": {"margin": 0.15, "all methods": {"on_each_member's_sign": {"agree": 2, "disagree": 0, "too_close_to_tell": 1}, "on_each_pair's_order": {"agree": 0, "disagree": 0, "too_close_to_tell": 3}}, "r²SCAN against r²SCAN+rVV10": {"on_each_member's_sign": {"agree": 2, "disagree": 0, "too_close_to_tell": 1}, "on_each_pair's_order": {"agree": 3, "disagree": 0}, "mean_difference": -0.167, "mean_absolute_difference_as_percent_of_the_mean_size": 27.8, "mean_absolute_difference_in_changes_between_members_as_percent_of_their_mean_size": 50.0}, "PBEsol against r²SCAN+rVV10": {"on_each_member's_sign": {"agree": 3, "disagree": 0}, "on_each_pair's_order": {"agree": 1, "disagree": 0, "too_close_to_tell": 2}, "mean_difference": 0.0, "mean_absolute_difference_as_percent_of_the_mean_size": 11.1, "mean_absolute_difference_in_changes_between_members_as_percent_of_their_mean_size": 50.0}, "LDA against r²SCAN+rVV10": {"on_each_member's_sign": {"agree": 3, "disagree": 0}, "on_each_pair's_order": {"agree": 1, "disagree": 0, "too_close_to_tell": 2}, "mean_difference": 0.2, "mean_absolute_difference_as_percent_of_the_mean_size": 33.3, "mean_absolute_difference_in_changes_between_members_as_percent_of_their_mean_size": 75.0}}}, {"quantity": "the wurtzite phase's C33, in GPa", "methods_and_checks": ["DFT, for one domain at 0 K, from structures that the learned potential PET-MAD proposed. Each functional has its own relaxations. Against measurements, the stiffness of stress-free cells in r²SCAN+rVV10 had errors of −2 to +5% (5 values) in GaN."], "members": [{"member": "n = 0 (Ga48N48)", "r²SCAN+rVV10": 449.0, "r²SCAN": 443.0, "PBEsol": 425.0, "LDA": 455.0}, {"member": "n = 4 (Ga40Ca4Si4N48)", "r²SCAN+rVV10": 383.0, "r²SCAN": 377.0, "PBEsol": 362.0, "LDA": 387.0}, {"member": "n = 8 (Ga32Ca8Si8N48)", "r²SCAN+rVV10": 317.0, "r²SCAN": 308.0, "PBEsol": 301.0, "LDA": 324.0}], "agreement": {"margin": 1.5, "all methods": {"on_each_member's_sign": {"agree": 3, "disagree": 0}, "on_each_pair's_order": {"agree": 3, "disagree": 0}}, "r²SCAN against r²SCAN+rVV10": {"on_each_member's_sign": {"agree": 3, "disagree": 0}, "on_each_pair's_order": {"agree": 3, "disagree": 0}, "mean_difference": -7.0, "mean_absolute_difference_as_percent_of_the_mean_size": 1.8, "mean_absolute_difference_in_changes_between_members_as_percent_of_their_mean_size": 2.3}, "PBEsol against r²SCAN+rVV10": {"on_each_member's_sign": {"agree": 3, "disagree": 0}, "on_each_pair's_order": {"agree": 3, "disagree": 0}, "mean_difference": -20.3, "mean_absolute_difference_as_percent_of_the_mean_size": 5.3, "mean_absolute_difference_in_changes_between_members_as_percent_of_their_mean_size": 6.1}, "LDA against r²SCAN+rVV10": {"on_each_member's_sign": {"agree": 3, "disagree": 0}, "on_each_pair's_order": {"agree": 3, "disagree": 0}, "mean_difference": 5.67, "mean_absolute_difference_as_percent_of_the_mean_size": 1.5, "mean_absolute_difference_in_changes_between_members_as_percent_of_their_mean_size": 2.3}}}]}